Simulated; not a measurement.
{"formula": "CaPtIn", "space_group": "P-62m", "property": "orbital make-up of the electronic states", "method": {"name": "r²SCAN, with Löwdin's projections of the states", "program": "our DFT code", "known_error": "In our tests on 61 crystals, our DFT code and VASP agreed within 0.05 eV on a centre and 1 point on a share nine times in ten, but another choice of orbitals often changes a share by 10 to 60% of itself, and typically moves a centre by 0.1 eV, or by 0.3 for an early metal's d and 0.7 for a metal's p."}, "notes": ["Our DFT code projects the states on free atoms' orbitals, made orthogonal by Löwdin's method, and our own script averages over energy, so counts and shares are approximate.", "A shell's centre is the mean energy of the middle 80% of its filled states, over all its element's atoms, and its marks are the means around their 10% and 90% points. Its count includes its share of the bonds, so a formally empty shell has one too.", "Energies are from the Fermi level, and states are counted down to −12 eV, or −17 for In 5s and In 5p. A shell may have gaps between its marks, so its centre is a mean and needn't be a level. Weight in a distant band can pull a mark far out, and the centre too.", "Densities of states are of both spins, and are converged to about 5%, except beside narrow peaks and in dips. Those at the Fermi level are averaged over about 0.1 eV, so beside a steep edge they take in its tail.", "The rest of the states lies in shells that aren't named, such as most elements' outer s, or in no orbital, as between the atoms. Most metals' empty p shells aren't projected on, so their neighbours' counts and shares take in part of that weight.", "The empty d shell of Ca is projected on for the shares, and not for the counts.", "The d shell of Ca is wide enough to take in part of the neighbours' states, so its weight at the Fermi level can be too high.", "These states are calculated without spin–orbit coupling, which would split In 5p and Pt 5d."], "values": {"filled_shells": {"Pt 5d": {"electrons_per_atom": 9.3, "centre_eV": -3.14, "lower_mark_eV": -4.1, "upper_mark_eV": -2.3}, "In 5s": {"electrons_per_atom": 1.4, "centre_eV": -5.65, "lower_mark_eV": -8.1, "upper_mark_eV": -1.3}, "In 5p": {"electrons_per_atom": 2.4, "centre_eV": -2.86, "lower_mark_eV": -5.8, "upper_mark_eV": -0.4}}, "states_at_the_fermi_level_per_eV_per_atom": 0.47, "mean_states_per_eV_per_atom_in_ranges_from_the_fermi_level": {"−1.5 to 0 eV": 0.35, "−0.3 to 0 eV": 0.34, "0 to 0.3 eV": 0.53, "0 to 1.5 eV": 0.5}, "shares_at_the_fermi_level_percent": {"In 5p": 45, "Ca 3d": 23, "Pt 5d": 15, "In 5s": 5, "the rest": 12}, "states_at_the_fermi_level_per_eV_per_atom_of_its_element": {"Ca 3d": 0.33, "Pt 5d": 0.21, "In 5s": 0.069, "In 5p": 0.63}}, "structure": {"cell": {"a": 7.477, "c": 4.137}, "sites": [["Ca", "3f", 0.408, 0, 0], ["Pt", "1a", 0, 0, 0], ["Pt", "2d", "1/3", "2/3", 0.5], ["In", "3g", 0.7448, 0, 0.5]], "relaxed_in": "r²SCAN", "starting_structure": "a calculated one from the Alexandria database"}, "ground_state": {"method": "r²SCAN", "program": "our DFT code", "energy_above_hull_meV_per_atom": 15, "magnetic_order": "none"}, "notes_on_the_results": {"notes": ["Within 1.5 eV of the Fermi level the density of states, per eV and atom and averaged over about 0.1 eV, is highest (0.68) at +0.75 eV. It stays above half of that from −0.13 to +1.23 eV. Within 1.5 eV of the Fermi level it is lowest (0.24) at −1.15 eV.", "The remaining notes are on the crystal's structure and ground state.", "The crystal lies 15 meV per atom above another structure of this formula, a measured one (COD 1527282) in space group Pnma."]}, "run_times": {"this_property": ["Our DFT code, r²SCAN single point with density of states, 2 runs (9 atoms, 324 k-points, 1,600-point k-mesh for the density of states): 21 to 27 s each on 16 vCPUs (AMD EPYC).", "Of these, the runs added for the analysis of the shells (methods run: r²SCAN) used 5.6 vCPU-minutes.", "Of these, the runs added for the analysis of the Fermi level (methods run: r²SCAN) used 7.2 vCPU-minutes.", "A calculation may also rest on runs that weren't added for it."]}}